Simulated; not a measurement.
{"formula": "Ta2O5", "space_group": "P2/m", "property": "relaxed structure and formation energy", "method": {"name": "r²SCAN", "program": "dft", "known_error": "On oxides and halides in our tests, it missed measured formation enthalpies by 0.07 eV per atom and volumes by 1% on average. Its competing phases and elements may have used any of our builds. Put on one zero, their energies agreed within 0.13 meV per atom in nine of ten, but about one magnetic run in fifty ended in another state."}, "notes": ["DFT took every step of the relaxation. No distortion of lower symmetry was looked for, except any that an order of spins or orbitals brings, so the crystal may be unstable against one.", "The values with spin–orbit coupling rest on a further run, with no atom moved. All the others leave it out.", "The hull is built from a list of measured and predicted phases of these elements, in the same method. Most of those were relaxed by a learned potential and then loosely by DFT, which in a few left the potential's cell as it was.", "In our tests the cohesive energies of 22 transition metals missed by 0.4 eV per atom on average, and a compound carries its elements' errors in proportion.", "A label such as Ta1 counts that element's sites, in the structure's order.", "The formation energy is relative to bcc Ta and O₂ molecules.", "The gap in r²SCAN is typically 20 to 30% too narrow, by our tests."], "caution": "Some of these results are doubtful; see the notes after them.", "structure": {"cell": {"a": 6.288, "b": 3.781, "c": 40.743, "beta": 91.92}, "sites": [["Ta", "2m", 0.2107, 0, 0.9311], ["Ta", "2m", 0.2222, 0, 0.6572], ["Ta", "2m", 0.2358, 0, 0.3836], ["Ta", "2m", 0.2406, 0, 0.8415], ["Ta", "2m", 0.2479, 0, 0.1102], ["Ta", "2m", 0.254, 0, 0.5678], ["Ta", "2m", 0.2677, 0, 0.2942], ["Ta", "2m", 0.2795, 0, 0.0208], ["Ta", "2m", 0.2872, 0, 0.7464], ["Ta", "2m", 0.3009, 0, 0.4727], ["Ta", "2m", 0.3146, 0, 0.1991], ["O", "1a", 0, 0, 0], ["O", "2m", 0.0034, 0, 0.2716], ["O", "2m", 0.0103, 0, 0.4547], ["O", "2m", 0.0244, 0, 0.1809], ["O", "2m", 0.0851, 0, 0.885], ["O", "2m", 0.0968, 0, 0.6112], ["O", "2m", 0.1104, 0, 0.3376], ["O", "2m", 0.1233, 0, 0.0642], ["O", "2m", 0.3578, 0, 0.796], ["O", "2m", 0.3716, 0, 0.5224], ["O", "2m", 0.3842, 0, 0.9747], ["O", "2m", 0.3853, 0, 0.2488], ["O", "2m", 0.39, 0, 0.7012], ["O", "2m", 0.4036, 0, 0.4276], ["O", "2m", 0.4175, 0, 0.154], ["O", "2m", 0.4808, 0, 0.9103], ["O", "2m", 0.4932, 0, 0.6368], ["O", "2n", 0.1845, 0.5, 0.9382], ["O", "2n", 0.1966, 0.5, 0.6641], ["O", "2n", 0.2103, 0.5, 0.3905], ["O", "2n", 0.2223, 0.5, 0.1171], ["O", "2n", 0.2565, 0.5, 0.7523], ["O", "2n", 0.2702, 0.5, 0.4787], ["O", "2n", 0.2762, 0.5, 0.849], ["O", "2n", 0.2834, 0.5, 0.2051], ["O", "2n", 0.2896, 0.5, 0.5753], ["O", "2n", 0.3033, 0.5, 0.3017], ["O", "2n", 0.3089, 0.5, 0.0279]], "relaxed_in": "r²SCAN", "before_relaxation": {"source": "a calculated one from the Materials Project", "space_group": "Pm", "cell": {"a": 6.338, "b": 3.844, "c": 40.952, "beta": 90.85}, "sites": [["Ta", "1a", 0, 0, 0], ["Ta", "1a", 0.0022, 0, 0.1828], ["Ta", "1a", 0.0124, 0, 0.0911], ["Ta", "1a", 0.0157, 0, 0.5436], ["Ta", "1a", 0.0219, 0, 0.7258], ["Ta", "1a", 0.0494, 0, 0.8173], ["Ta", "1a", 0.0696, 0, 0.3535], ["Ta", "1a", 0.0983, 0, 0.9047], ["Ta", "1a", 0.1043, 0, 0.6298], ["Ta", "1a", 0.4192, 0, 0.414], ["Ta", "1a", 0.4464, 0, 0.9624], ["Ta", "1a", 0.465, 0, 0.6881], ["Ta", "1a", 0.4702, 0, 0.1335], ["Ta", "1a", 0.477, 0, 0.2244], ["Ta", "1a", 0.5094, 0, 0.3171], ["Ta", "1a", 0.543, 0, 0.4976], ["Ta", "1a", 0.5482, 0, 0.5899], ["Ta", "1a", 0.5514, 0, 0.8633], ["Ta", "1a", 0.5565, 0, 0.0478], ["Ta", "1a", 0.5826, 0, 0.7722], ["Ta", "1a", 0.9381, 0, 0.2699], ["Ta", "1a", 0.9808, 0, 0.4515], ["O", "1a", 0.0989, 0, 0.4049], ["O", "1a", 0.1134, 0, 0.1357], ["O", "1a", 0.1308, 0, 0.9541], ["O", "1a", 0.1494, 0, 0.6797], ["O", "1a", 0.1882, 0, 0.3081], ["O", "1a", 0.1913, 0, 0.2417], ["O", "1a", 0.2144, 0, 0.5853], ["O", "1a", 0.2157, 0, 0.8603], ["O", "1a", 0.2815, 0, 0.5217], ["O", "1a", 0.3075, 0, 0.4591], ["O", "1a", 0.3176, 0, 0.0783], ["O", "1a", 0.3235, 0, 0.7973], ["O", "1a", 0.3238, 0, 0.01], ["O", "1a", 0.3439, 0, 0.7341], ["O", "1a", 0.3454, 0, 0.1805], ["O", "1a", 0.3862, 0, 0.3637], ["O", "1a", 0.4254, 0, 0.9118], ["O", "1a", 0.4318, 0, 0.6373], ["O", "1a", 0.5936, 0, 0.2719], ["O", "1a", 0.6709, 0, 0.5444], ["O", "1a", 0.6817, 0, 0.4416], ["O", "1a", 0.6882, 0, 0.0953], ["O", "1a", 0.7012, 0, 0.9895], ["O", "1a", 0.7086, 0, 0.8194], ["O", "1a", 0.7169, 0, 0.7175], ["O", "1a", 0.7312, 0, 0.1597], ["O", "1a", 0.8122, 0, 0.8857], ["O", "1a", 0.8128, 0, 0.2241], ["O", "1a", 0.814, 0, 0.3255], ["O", "1a", 0.8254, 0, 0.6081], ["O", "1a", 0.8953, 0, 0.0443], ["O", "1a", 0.8949, 0, 0.4976], ["O", "1a", 0.9349, 0, 0.7712], ["O", "1b", 0.0026, 0.5, 0.4511], ["O", "1b", 0.0074, 0.5, 0.0884], ["O", "1b", 0.0125, 0.5, 0.9964], ["O", "1b", 0.0229, 0.5, 0.8235], ["O", "1b", 0.0255, 0.5, 0.3596], ["O", "1b", 0.0295, 0.5, 0.1886], ["O", "1b", 0.0294, 0.5, 0.7221], ["O", "1b", 0.065, 0.5, 0.9093], ["O", "1b", 0.068, 0.5, 0.6355], ["O", "1b", 0.439, 0.5, 0.1289], ["O", "1b", 0.4653, 0.5, 0.4087], ["O", "1b", 0.4852, 0.5, 0.9579], ["O", "1b", 0.4993, 0.5, 0.3209], ["O", "1b", 0.5056, 0.5, 0.2218], ["O", "1b", 0.5109, 0.5, 0.6829], ["O", "1b", 0.5208, 0.5, 0.5856], ["O", "1b", 0.5207, 0.5, 0.8575], ["O", "1b", 0.5689, 0.5, 0.492], ["O", "1b", 0.5762, 0.5, 0.042], ["O", "1b", 0.6092, 0.5, 0.7669], ["O", "1b", 0.9259, 0.5, 0.2763], ["O", "1b", 0.9925, 0.5, 0.551]]}}, "values": {"formation_energy_eV_per_atom": -3.065, "energy_above_hull_meV_per_atom": 26, "cohesive_energy_eV_per_atom": 7.37, "band_gap_eV": 2.89, "gap_is_direct": false, "least_direct_gap_eV": 3.05, "density_g_per_cm3": 8.34, "volume_Å3_per_atom": 12.57, "magnetic_order": "none", "formation_energy_with_spin_orbit_eV_per_atom": -3.06, "band_gap_with_spin_orbit_eV": 2.88, "least_direct_gap_with_spin_orbit_eV": 2.99, "dimensions_of_bonding": 3, "is_polar": false, "nearest_neighbours_Å": {"Ta–O": 1.87}, "neighbours": {"Ta1, Ta2, Ta3, Ta4, Ta5, Ta6, Ta7, Ta8, Ta9, Ta10 and Ta11": "6 O at 1.87 to 2.15 Å", "O1, O2, O3, O4, O16, O17, O18, O19, O20, O21, O22, O23, O24, O25, O26, O27 and O28": "2 Ta at 1.87 to 1.95 Å (158 to 180° apart)", "O5, O6, O7, O8, O9, O10, O11, O12, O13, O14 and O15": "3 Ta at 1.97 to 2.15 Å"}, "shortest_distances_of_other_pairs_Å": {"Ta–Ta": 3.28}, "lowest_mixture_of_other_formulas": [{"formula": "Ta12O29", "space_group": "C2/m", "share_of_atoms": 0.651, "formation_energy_eV_per_atom": -3.042, "structure_is_by_analogy": true}, {"formula": "Ta3O8", "space_group": "Pmma", "share_of_atoms": 0.349, "formation_energy_eV_per_atom": -2.861, "structure_is_from": "the Materials Project"}], "energy_above_that_mixture_meV_per_atom": -86}, "measured": ["Measured on Ta2O5 (phase not stated): band gap 3.9 eV.", "Measured on Ta2O5 (Amm2): band gap 4.0 eV (powder, diffuse reflectance).", "Measured on Ta2O5 (orthorhombic): band gap 4.1 eV.", "Measured on Ta2O5 (phase not stated): cohesive energy 7.16 eV per atom (atomization enthalpy at 298 K, from measured heats, thermochemical cycle).", "Measured on Ta2O5 (rhombic): cohesive energy 7.1745 eV per atom (0 K).", "Measured on Ta2O5 (phase not stated): density 7.8 g/cm³.", "Measured on Ta2O5 (tetragonal (high)): density 8.5 g/cm³.", "Measured on Ta2O5 (tantite): density 8.45 g/cm³ (calculated from X-ray cell).", "Measured on Ta2O5 (phase not stated): formation enthalpy -3.094 eV/atom (298 K).", "Measured on Ta2O5 (phase not stated): formation enthalpy -2048 kJ/mol, or -3.032 eV/atom (298 K).", "Measured on Ta2O5 (phase not stated): formation enthalpy -2031.8 kJ/mol.", "Measured on Ta2O5 (Pmmm): volume 12.73 Å³/atom (diffraction)."], "notes_on_the_results": {"notes": ["The crystal's relaxation began in space group Pm with 77 atoms in the primitive cell, and ended within 0.03 Å of the higher symmetry of space group P2/m.", "Through its 6 O, each Ta shares edges with 1 to 2 Ta, and corners with 5 to 7 Ta (Ta–O–Ta 124 to 180°).", "Started from a learned potential's guess instead, DFT ends with 48 of the 77 atoms over 0.15 Å from the places that are given, by up to 0.90 Å for O. That is 366 meV higher for all 77 atoms together.", "The crystal lies 26 meV per atom above another structure of this formula, one built by analogy with a form of Nb₂O₅, in space group C2/c. That structure has a formation energy of −3.090 eV per atom and 12.0 Å³ per atom, and is listed with 14 atoms in its primitive cell. On its own mesh of k-points, that structure's gap is 3.7 eV in r²SCAN.", "Another structure of this formula, one from the Materials Project in space group C2/m, lies 12 meV per atom below the crystal.", "No moments survive from a start with parallel spins.", "The band gap is indirect, from the zone-boundary point k = (0, 0.5, 0.5) to the zone-boundary point k = (0, 0, 0.5). The least direct gap lies at the zone-boundary point k = (0, 0.5, 0). Here k is in the reciprocal axes of the conventional cell."]}, "run_times": {"relaxation_and_ground_state": ["The learned potential PET-MAD, first guess at the structure, which DFT may not use (77 atoms): 69 s on 4 vCPUs (AMD EPYC).", "r²SCAN single point, 4 runs (77 atoms): from 23 s (18 k-points) to 68 s (50 k-points) on 16 vCPUs (AMD EPYC), summing to 3.1 min.", "r²SCAN relaxation, 4 runs (77 atoms): from 65 s (50 k-points, 2 steps) to 85 s (18 k-points, 9 steps) on 16 vCPUs (AMD EPYC), summing to 5.0 min.", "r²SCAN single point with band energies, 2 runs (77 atoms, 18 k-points): 90 s (bands at 53 k-points) and 95 s (bands at 41 k-points) on 16 vCPUs (AMD EPYC).", "r²SCAN+SOC single point with band energies (77 atoms, 18 k-points, bands at 12 k-points): 3.1 min on 16 vCPUs (AMD EPYC).", "Together these used 3.9 vCPU-hours."]}}